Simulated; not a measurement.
{"formula": "Ni12Al3Sb", "space_group": "P4/mmm", "property": "electric field gradients and quadrupole couplings", "method": {"name": "r²SCAN", "program": "our DFT code", "known_error": "In our tests on 74 crystals, none a known magnet or with a U, 83 quadrupole couplings lay typically 10% from the measured ones, but small ones can be far off, and in four salts with nearly degenerate d orbitals Fe's Mössbauer splittings were mostly 1.6 to 3 times too large."}, "notes": ["The gradients are for atoms at rest. Vzz is the tensor's principal value of largest size. A coupling is the size of eQVzz/h, for the isotope's tabulated quadrupole moment Q (Stone, IAEA, INDC(NDS)-0833, 2021). A site's number counts its element's sites in the structure's order.", "Spin–orbit coupling is left out, which can move the gradients at and beside Sb. In our tests it moved some heavy elements' by next to nothing, and Bi's in Bi₂Se₃ by over half.", "The gradients are those of the magnetic state, whose order, uneven filling of the orbitals or slight distortion can give a site a gradient or an asymmetry that the structure's symmetry forbids. Where it makes a site's atoms differ, the largest is given. An NQR line leaves out the hyperfine field of that order, which would split it."], "caution": "Some of these results are doubtful; see the notes after them.", "structure": {"cell": {"a": 3.577, "c": 14.207}, "sites": [["Ni", "1a", 0, 0, 0], ["Ni", "1b", 0, 0, 0.5], ["Ni", "2g", 0, 0, 0.2449], ["Ni", "4i", 0, 0.5, 0.1218], ["Ni", "4i", 0, 0.5, 0.3661], ["Al", "1c", 0.5, 0.5, 0], ["Al", "2h", 0.5, 0.5, 0.2426], ["Sb", "1d", 0.5, 0.5, 0.5]], "relaxed_in": "r²SCAN", "starting_structure": "a calculated one from the Alexandria database"}, "values": {"sites": {"Ni1": {"Vzz_1e21_V_per_m2": -1.22, "asymmetry": 0.0, "isotope": "61Ni", "quadrupole_coupling_size_MHz": 4.77, "highest_NQR_line_MHz": 2.38}, "Ni2": {"Vzz_1e21_V_per_m2": -5.19, "asymmetry": 0.0, "isotope": "61Ni", "quadrupole_coupling_size_MHz": 20.3, "highest_NQR_line_MHz": 10.2}, "Ni3": {"Vzz_1e21_V_per_m2": -1.67, "asymmetry": 0.0, "isotope": "61Ni", "quadrupole_coupling_size_MHz": 6.55, "highest_NQR_line_MHz": 3.28}, "Ni4": {"Vzz_1e21_V_per_m2": -1.5, "asymmetry": 0.25, "isotope": "61Ni", "quadrupole_coupling_size_MHz": 5.89, "highest_NQR_line_MHz": 2.98}, "Ni5": {"Vzz_1e21_V_per_m2": -3.77, "asymmetry": 0.2, "isotope": "61Ni", "quadrupole_coupling_size_MHz": 14.8, "highest_NQR_line_MHz": 7.44}, "Al1": {"Vzz_1e21_V_per_m2": 0.1, "asymmetry": 0.0, "isotope": "27Al", "quadrupole_coupling_size_MHz": 0.36, "highest_NQR_line_MHz": 0.108}, "Al2": {"Vzz_1e21_V_per_m2": -0.06, "asymmetry": 0.0, "isotope": "27Al", "quadrupole_coupling_size_MHz": 0.212, "highest_NQR_line_MHz": 0.064}, "Sb": {"Vzz_1e21_V_per_m2": 6.27, "asymmetry": 0.0, "Vzz_axis": "along c", "isotope": "121Sb", "quadrupole_coupling_size_MHz": 82.3, "highest_NQR_line_MHz": 24.7}}}, "ground_state": {"method": "r²SCAN", "program": "our DFT code", "energy_above_hull_meV_per_atom": 7, "magnetic_order": "antiferromagnetic", "kind_of_order_is_decided_in_this_method": false}, "notes_on_the_results": {"notes": ["By Löwdin's projections, Sb's p orbital along the axis of Vzz holds 1.16 electrons, and the two across it 1.20 each on average. These counts move charge from anions to cations, so they compare only between sites with like neighbours, and to about 0.03 electron. In our tests an imbalance of under 0.2 electron followed the gradient poorly.", "The gradient at Ni1, Ni2, Ni3, Ni4 and Ni5 is less sure than the known error says. In our repeats of gradients over 0.3 × 10²¹ V/m² that passed our other checks, our DFT code's and VASP's sizes differed by over a quarter at 17 of 48 sites of Ni and 12 of 44 of Ir, against 4% of all others.", "At Ni1, Ni2, Ni3, Ni4, Ni5, Al1 and Al2, a coarser mesh of k-points may change the gradient by up to a quarter, or by 0.04 × 10²¹ V/m² where it is small.", "The remaining notes are on the crystal's structure and ground state.", "The magnetic order is undecided, since the lowest states are too close to rank with confidence. DFT often gives a metal weak moments that the real one lacks, so this one's may not be real."]}, "run_times": {"this_property": ["Our DFT code, r²SCAN single point with electric field gradients, 2 runs (32 atoms, spin-polarised): 62 s (128 k-points) and 93 s (288 k-points) on 16 vCPUs (AMD EPYC).", "Our DFT code, r²SCAN single point (32 atoms, 676 k-points, spin-polarised): 2.8 min on 16 vCPUs (AMD EPYC).", "Together these used 85 vCPU-minutes."]}}